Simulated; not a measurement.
{"formula": "ZrC", "space_group": "Fm-3m", "property": "sound speeds, the Debye temperature, and rough estimates of the thermal conductivity", "method": {"name": "Christoffel's equation for sound, starting from the crystal as relaxed in revPBE+D3", "program": "dft", "run_in": "revPBE+D3", "by_quantity": ["Debye temperature, longitudinal speed of sound, transverse speed of sound: revPBE+D3, from the elastic constants"], "in_general": "The elastic constants, from strained cells in the ground state's own method, give the speeds and the Debye temperature. Cahill's model gives the conductivity of a glass, and Slack's formula a rough one for the crystal, with no scattering calculated and the anharmonicity guessed from Poisson's ratio. In our test on 51 measured crystals, with r²SCAN's elastic constants, Slack's was typically off by a factor of 2.6, either way. The ground state's own program gives the stresses. Our own scripts fit the elastic constants to them, and apply the published formulas."}, "values": {"longitudinal_sound_speed_of_a_polycrystal_in_km/s": 8.31, "shear_sound_speed_of_a_polycrystal_in_km/s": 5.08, "Debye_mean_of_the_sound_speeds_in_km/s": 5.6, "highest_sound_speed_in_any_direction_in_km/s": 8.69, "lowest_sound_speed_in_any_direction_in_km/s": 4.8, "acoustic_impedance_of_a_polycrystal_in_MRayl": 56.4, "Debye_temperature_from_the_elastic_constants_in_K": 716, "least_lattice_thermal_conductivity_at_300_K_by_Cahill's_model_in_W/(m_K)": 1.41, "lattice_thermal_conductivity_at_300_K_by_Slack's_formula_in_W/(m_K)": null}, "structure": {"cell": {"a": 4.658}, "sites": [["Zr", "4a", 0, 0, 0], ["C", "4b", 0.5, 0.5, 0.5]], "relaxed_in": "revPBE+D3", "starting_structure": "a measured one from the Crystallography Open Database"}, "notes_on_the_results": {"notes": ["Sound, from the elastic constants by the DFT code's revPBE+D3: in a polycrystal 8.31 km/s lengthwise and 5.08 in shear, from a bulk modulus of 236 GPa, a shear modulus of 175 GPa and a density of 6.79 g/cm³. Its acoustic impedance is 56.4 MRayl.", "The three waves' speeds in km/s are 8.69, 4.80 and 4.80 along a. Over all directions they range from 4.80 to 8.69.", "Debye temperature: 716 K, from a mean speed of 5.60 km/s, which is over the single crystal's directions and weights the slowest waves most.", "Cahill's model gives 1.41 W/(m K) at 300 K for the conductivity that its lattice would have as a glass, which is roughly the least that it could have.", "In revPBE+D3 it is a metal, whose electrons carry and scatter heat, so Slack's estimate is left out."]}, "run_times": {"this_calculation": ["revPBE+D3 relaxation in a fixed cell for the elastic constants, 2 runs (2 atoms, 25×25×25 k-mesh, 1 step): 4 to 16 s each on 16 vCPUs (Intel Xeon)."]}}